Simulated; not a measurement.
{"formula": "MoO3", "space_group": "P2_1/m", "property": "point defect", "of": {"defect": "O vacancy", "site": ["O", "2e", 0.5961, 0.25, 0.1778]}, "method": {"name": "DD-RSH-CAM supercell at one k-point, with the atoms relaxed from where r²SCAN+rVV10 left them after a search in PBEsol, and corrected for its size, with r²SCAN+rVV10's changes of energy in a larger supercell of 144 atoms", "program": "VASP 6.6.1, with our DFT code for the band gap and the permittivities, and pydefect 0.10.1 for the correction", "known_error": "Seven anion vacancies' levels were 0.2 eV from measured ones on average; those tests had no larger supercell and no relaxation in the hybrid."}, "notes": ["The remaining notes are on the crystal's structure and ground state.", "The gap in r²SCAN+rVV10 is typically 20 to 30% too narrow, by our tests."], "caution": "Some of these results are doubtful; see the notes after them.", "structure": {"cell": {"a": 3.906, "b": 3.677, "c": 7.076, "beta": 103.56}, "sites": [["Mo", "2e", 0.1672, 0.25, 0.2102], ["O", "2e", 0.2275, 0.25, 0.4517], ["O", "2e", 0.5961, 0.25, 0.1778], ["O", "2e", 0.9438, 0.25, 0.8674]], "relaxed_in": "r²SCAN+rVV10", "starting_structure": "a calculated one from the Materials Project"}, "values": {"host_band_gap_eV": 4.67, "stable_charges": [2, 1, 0], "further_charges_may_be_stable": true, "transition_levels": [{"charges": "+2/+1", "above_valence_band_eV": 2.74, "below_conduction_band_eV": 1.92}, {"charges": "+1/0", "above_valence_band_eV": 3.43, "below_conduction_band_eV": 1.24}], "capture_of_a_carrier": {"charge_before": 1, "captures": "hole", "zero_phonon_line_eV": 2.74, "relaxation_energy_eV": 0.74, "mean_phonon_energy_meV": 98, "huang_rhys_factor": 7.6, "classical_barrier_to_nonradiative_capture_eV": 1.34, "emission_peak_if_radiative_eV": 2.0, "emission_width_at_300_K_eV": 0.65}}, "ground_state": {"method": "r²SCAN+rVV10", "program": "our DFT code", "energy_above_hull_meV_per_atom": 24, "magnetic_order": "none"}, "notes_on_the_results": {"notes": ["Charges from +2 to 0 were calculated, in a supercell of 72 atoms whose images lie 9.6 Å apart. There, at one mean-value k-point, away from Γ, VASP relaxed 20 defect structures with PBEsol, and then, with r²SCAN+rVV10, the best at each charge that the defect held. A relaxation stops, often at its first step in the second functional, once it is predicted to gain under 4 meV more in the first or 8 meV in the second, and that gain is counted. One that runs out of steps may have up to 50 meV left. The size correction (after Kumagai and Oba) uses a static permittivity of 6 to 29 by axis. Each of three sites of O had its own search through the charges. The numbers here are for the site O2, on which the defect costs least in r²SCAN+rVV10, to within 0.1 eV, in mid-gap.", "VASP then relaxed the perfect cell and four of the defect's structures in DD-RSH-CAM, on the same lattice but without dispersion forces. The perfect cell's atoms moved by up to 0.10 Å, which gained 1.70 eV, and the defect's structures were given the same moves beforehand. The valence-band top is the perfect cell's highest level, moved by r²SCAN's step from its k-point to the true top. The gap of 4.67 eV is DD-RSH-CAM's by our DFT code on r²SCAN's structure, plus the 0.50 eV by which relaxing widened it at the cell's k-point. DD-RSH-CAM's share of exact exchange falls from 100% at short range to 20% at long range, which is the inverse of the crystal's electronic permittivity, and is half way between at 0.3 Å. Where a band edge is made of d levels whose shell isn't full, DD-RSH-CAM's gap can be far too wide: by 1 to 3 eV in the monoxides from MnO to NiO (Liu et al., 2020, J. Phys.: Condens. Matter 32, 015502). In our tests it is 0.7 eV too wide in TiO₂, whose shell is empty, and in LiCoO₂, whose cobalt has no moment, it is 6.5 eV where HSE06 gives 4.2.", "With r²SCAN+rVV10, VASP also relaxed the states that are stable or nearly so in a larger supercell, of 144 atoms whose images lie 12.2 Å apart, and corrected them likewise. That changed their energies by −0.60 eV at +2, −0.48 eV at +1 and −0.81 eV at 0. DD-RSH-CAM wasn't run in that cell, and its energies at those charges are given the same changes. A still larger cell might move a level by up to as much again, either way.", "As the Fermi level rises through the gap, the defect's charge goes from +2 to +1, then 0. (+2/+1) lies 2.74 eV above the valence-band top and 1.92 eV below the conduction-band bottom. (+1/0) lies 3.43 eV above the valence-band top and 1.24 eV below the conduction-band bottom.", "Counting from the valence-band top, the study from r²SCAN+rVV10's energies, in HSE06's gap of 3.3 eV, has (+2/+1) at 2.04 eV; (+1/0) unsettled at 2.55 eV. That puts (+2/+1) 1.24 eV below HSE06's conduction-band bottom. That study's energy at a charge of +1 isn't plain r²SCAN's, whose self-interaction tends to spread a carrier. The trapped electron's energy is taken from its orbital, as calculated in the same structure without that carrier.", "At a charge of +2, its nearest Mo (at first 1.70 Å away) moves about 0.55 Å outwards. At a charge of +1, with one unpaired electron and 64% of the atoms' spin on one Mo, its nearest Mo (at first 1.70 Å away) moves about 0.55 Å outwards. At a charge of 0, its nearest Mo (at first 1.70 Å away) moves about 0.55 Å outwards.", "The defect's own relaxation in DD-RSH-CAM gained 0.15 eV at +2, 0.21 eV at +1 and 0.24 eV at 0. With self-interaction taken out, the study in r²SCAN traps an electron 1.24 eV from the conduction-band bottom, at a charge of +1. Methods can differ by half an eV or more on such a carrier, even on one structure.", "At a charge of +1 the defect can capture a hole from the valence-band top, which frees 2.74 eV. The atoms then move, by 1.7 amu^½ Å in mass-weighted distance, and give 0.74 eV to phonons, so the emission peaks at 2.00 eV. Of that relaxation, 0.18 eV is the correction for the cell's size, mostly for the ions' polarisation beyond it. The motion and its forces are only those within the cell. By the forces that set off that motion, the phonons' mean energy is 98 meV, and so the Huang–Rhys factor is 7.6. That makes the band 0.63 eV wide at half its height in the cold, and 0.65 eV at 300 K. The two states' parabolas cross 1.3 eV up, which is the classical barrier to capture without light. Any error in DD-RSH-CAM's gap passes into these energies. Stiff modes rule the phonons' mean energy, so the Huang–Rhys factor is a lower bound. This hybrid's light wasn't checked against measurement.", "No run was made at a negative charge, since the search stops where PBEsol shows no level of the defect's own for more electrons, so such a state isn't ruled out.", "The levels on the other sites are only for information, and are from r²SCAN+rVV10's energies in the first supercell, counted from HSE06's valence-band top. On O1 it costs 0.03 eV more in mid-gap, and has (+2/+1) at 1.88 eV; (+1/0) not settled. On O3 it costs 0.07 eV more in mid-gap, and has (+2/+1) at 1.90 eV; (+1/0) unsettled at 2.85 eV. Another site is within 0.1 eV of the cheapest somewhere in the gap, and its acceptor level may differ from the reported site's by over 0.25 eV, so the real crystal may have both sites' levels. So a lower state on another site may have been missed.", "At a charge of 0 the larger supercell changed the energy by far more than is usual, so the two cells may have relaxed to different structures, and the energies and levels there are less sure. An element's sites are numbered in the order in which the structure lists them.", "The remaining notes are on the crystal's structure and ground state.", "The crystal lies 24 meV per atom above another structure of this formula, in space group P2_1/c."]}, "run_times": {"this_property": ["Our DFT code, r²SCAN DFPT permittivity and Born charges with their ground state (8 atoms, 90 k-points, further k-points of its own for the field's response): 7 s on 16 vCPUs (AMD EPYC).", "Our DFT code, RPA@r²SCAN dielectric matrix at one q-point with its ground state (8 atoms, 9 k-points, 887 empty bands, 150 eV screening cutoff): 9 s on 4 vCPUs (AMD EPYC).", "Our DFT code, DD-RSH-CAM single point (8 atoms, 90 k-points): 23 s on 16 vCPUs (AMD EPYC).", "Our DFT code, DD-RSH-CAM's screened stand-in single point with band energies (8 atoms, 90 k-points, bands at 7 k-points): 50 s on 16 vCPUs (AMD EPYC).", "Our DFT code, r²SCAN single point, 2 runs (8 atoms): 6 s (90 k-points) and 10 s (384 k-points) on 4 vCPUs (AMD EPYC).", "Our DFT code, r²SCAN single point with band energies, 4 runs (8 atoms): from 7 s (90 k-points, bands at 32 k-points) to 10 s (192 k-points, bands at 4 k-points) on 4 vCPUs (AMD EPYC), summing to 33 s.", "Our DFT code, HSE06 single point with band energies (8 atoms, 90 k-points, bands at 7 k-points): 35 s on 16 vCPUs (AMD EPYC).", "Our DFT code, r²SCAN DFPT Γ-point phonons, permittivity and Born charges with their ground state (8 atoms, 90 k-points, further k-points of its own for the field's response): 23 s on 4 vCPUs (Intel Xeon 6975P-C).", "pydefect, finite-size charge corrections, 40 runs: 2 to 10 s each on 4 vCPUs, summing to 2.2 min.", "Its runs, timed or not, include those on the perfect crystal, and the semilocal search for the defect's structures."]}}